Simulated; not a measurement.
{"material": "amorphous Sn₆₂Ga₂₆W₁₂ oxide", "nominal_atomic_percent": {"Ga": 8.7, "O": 66.56, "Sn": 20.74, "W": 4.01}, "how_its_cells_were_made": "The learned potential PET-MAD-S 1.6 cooled 6 melts of about 100 atoms (starting temperature 3300 to 3500 K) at 72 to 78 K/ps, with its pressure corrected to DFT's, to 45% of their starting temperature, and then to 300 K in a few ps. VASP, in r²SCAN+rVV10 without spin, then relaxed each glass's atoms and volume at 0 K. Springs kept the hot anions from pairing. So fast a quench leaves more disorder than a real glass has, and the composition may really crystallise or unmix.", "cell": "Number 5 of 6. One cell's values scatter about the glass's.", "atoms_in_the_cell": {"Ga": 10, "O": 69, "Sn": 21, "W": 4}, "structure": {"method": "A learned potential's quench, last relaxed in r²SCAN+rVV10 by our DFT code.", "cubic_cell_side_angstrom": 11.068, "positions_angstrom": {"Ga": [[4.12, 2.31, 6.68], [5.3, 4.54, 10.09], [3.07, 10.43, 5.46], [1.45, 4.34, 6.17], [9.14, 8.63, 7.76], [4.27, 6.65, 1.2], [8.19, 8.95, 3.32], [7.6, 6.48, 8.62], [0.29, 1.04, 6.09], [7.3, 1.11, 2.9]], "O": [[0.77, 4.97, 7.74], [5.75, 2.68, 7.52], [0.29, 2.76, 9.02], [8.17, 0.1, 1.42], [1.15, 4.34, 10.92], [5.93, 5.67, 8.64], [0.26, 3.09, 5.57], [8.17, 3.51, 7.54], [3.72, 0.54, 6.73], [11.0, 1.92, 0.95], [7.93, 8.23, 1.65], [7.43, 10.54, 3.94], [9.57, 7.91, 10.9], [10.2, 10.35, 0.12], [8.99, 2.04, 2.94], [2.42, 7.03, 7.8], [1.6, 8.29, 4.04], [9.27, 4.77, 11.03], [2.4, 9.44, 6.89], [10.46, 6.35, 1.61], [10.85, 4.21, 3.13], [7.55, 6.59, 10.49], [9.35, 7.61, 4.21], [8.17, 9.56, 9.08], [4.07, 8.79, 5.07], [2.79, 5.76, 1.76], [6.3, 1.0, 9.62], [7.93, 5.71, 2.32], [3.59, 4.93, 9.34], [8.96, 2.05, 9.91], [4.04, 7.42, 10.47], [7.82, 0.81, 7.7], [4.32, 10.6, 9.18], [6.54, 5.26, 5.42], [9.66, 1.33, 5.44], [9.97, 9.88, 3.21], [5.16, 8.47, 8.04], [3.3, 10.85, 3.61], [4.38, 3.11, 0.05], [1.34, 10.93, 2.09], [0.41, 7.5, 6.13], [0.75, 0.63, 7.73], [2.42, 5.57, 5.14], [1.33, 8.25, 1.15], [0.93, 6.96, 10.07], [2.98, 1.76, 9.23], [10.9, 8.83, 8.52], [4.11, 8.47, 1.76], [6.76, 7.79, 4.29], [4.0, 0.02, 0.81], [7.49, 7.63, 7.1], [6.41, 10.17, 6.54], [6.2, 9.51, 10.63], [9.37, 9.66, 6.19], [9.41, 6.7, 8.21], [2.77, 3.47, 7.13], [0.33, 1.66, 3.39], [3.05, 2.58, 2.36], [4.51, 6.63, 6.34], [7.06, 1.73, 4.91], [1.01, 10.7, 5.04], [2.11, 9.79, 10.03], [2.43, 1.89, 4.89], [6.79, 3.51, 9.96], [5.42, 5.3, 0.72], [4.91, 5.26, 3.14], [4.81, 3.24, 5.19], [8.73, 4.22, 4.79], [6.05, 2.18, 2.16]], "Sn": [[4.21, 6.75, 8.54], [4.15, 9.37, 10.89], [0.34, 8.91, 10.52], [4.82, 3.66, 1.94], [8.03, 0.16, 5.79], [2.41, 9.27, 2.51], [2.42, 10.91, 8.32], [8.21, 9.54, 0.11], [4.48, 1.28, 10.46], [7.97, 6.14, 4.27], [4.43, 5.15, 5.01], [10.49, 3.2, 10.7], [5.84, 8.28, 6.05], [6.89, 3.36, 5.96], [10.84, 9.0, 4.85], [0.36, 6.86, 8.13], [6.29, 10.2, 8.61], [2.01, 3.66, 9.07], [10.26, 0.37, 1.87], [2.49, 7.63, 5.86], [1.17, 6.12, 0.8]], "W": [[8.79, 6.37, 0.79], [2.14, 1.33, 3.26], [7.59, 2.33, 8.84], [10.05, 3.06, 4.1]]}}, "density": {"method": "The volume that VASP's r²SCAN+rVV10 gave after the learned potential's quench.", "known_error": "It was 4% from the measured density (root mean square) in 45 oxide glasses and dense films.", "g_per_cm3": 6.16}, "thermal_conductivity": {"method": "Calculated by the harmonic theory of Allen and Feldman, in r²SCAN+rVV10 without spin, by our plane-wave PAW DFT code. That relaxed the cell's atoms again at its volume, to 0.003 eV/Å, and found its force constants by perturbation theory, at 500 eV and Γ. They were interpolated to 4×4×4 wavevectors, with the long-ranged forces of the Born charges. A mode's diffusivity sums its couplings to the others by the heat flux, and we gave that sum's delta function a Gaussian's standard deviation of 1.1 meV, which is four spacings of the lower half of the modes. The modes have Bose–Einstein statistics, and the structure is frozen at every temperature. Anharmonicity, the long free paths of sound waves, any electrons' heat and a film's interfaces are left out.", "known_error": "It usually reads low, and it failed its check on films. For about 55 bulk oxide glasses at room temperature, it gave a median 0.8 of the measured value, and 0.65 to 1.1 for eight in ten. About a quarter of those were measured as diffusivities, which we multiplied by our own heat capacities. For 19 oxide and nitride films the median was 0.8 too, but that range was 0.5 to 1.6, and it predicted the changes between one laboratory's films no better than assuming none. In–Zn and In–Ga–Zn oxides read 0.45 to 0.75, and no oxide of Hf or Zr could be checked. Other temperatures are nearly unchecked, and the cold values can be much lower still, as Si₃N₄'s was at 100 K.", "at_300_k_w_per_m_k": 0.683, "along_x_y_and_z_at_300_k_w_per_m_k": [0.683, 0.727, 0.638], "by_temperature_w_per_m_k": {"100 K": 0.363, "150 K": 0.486, "200 K": 0.574, "250 K": 0.637, "300 K": 0.683, "400 K": 0.741, "500 K": 0.774, "600 K": 0.794}}, "dielectric_response": {"method": "Perturbation theory in r²SCAN+rVV10 by our DFT code, on a shifted 2×2×2 mesh, with the ions' part from the harmonic modes at Γ. One soft mode can dominate that part in a cell.", "known_error": "These weren't themselves checked against measurements. In 356 oxide cells both constants were a median 2% above those of a method in VASP, whose static constant erred by about 25% against measured oxides. That one was 1.6 to 1.8 times too high for five of nine films with much La or Zr, and only 0.4 to 0.6 of the four highest measured constants, those of Nb₂O₅, SrTa₂O₆, LaLuO₃ and a bismuth borate.", "electronic_dielectric_constant": 4.02, "static_dielectric_constant": 13.4, "mean_born_charges_e": {"Ga": 3.07, "O": -2.04, "Sn": 4.13, "W": 5.76}}, "run_times": ["r²SCAN+rVV10 relaxation, perturbation theory with a field and Allen–Feldman sums in our DFT code (104 atoms): 793 s on 16 vCPUs (AMD EPYC)."]}